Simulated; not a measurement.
{"formula": "GaRh3O6", "space_group": "P2/m", "property": "Bader charges", "method": {"name": "r²SCAN, with Bader's analysis of the density", "program": "our DFT code", "known_error": "In our tests on over 100 crystals, our DFT code's and VASP's mean charges of an element differed by 0.01 e in the median, and by about 0.3 e at most, in perchlorates, where our DFT code's match a calculation with all the electrons."}, "notes": ["Sites are numbered by element in the order of the structure's list, and are given only where an element's atoms differ by 0.05 e or more.", "A Bader charge is not an oxidation state: in a salt it's usually smaller, and in an alloy it also counts how the atoms share the space.", "Our own script averages the atoms' charges, and gives any maximum of the density on a bond between two like atoms of a non-metal or metalloid to those atoms.", "Electrons between the atoms, as in an electride, count as an atom's unless the density has a maximum there.", "The remaining notes are on the crystal's structure and ground state.", "Without a U, r²SCAN can turn an insulating oxide or halide with moments into a metal.", "r²SCAN can give a metal moments that are too large, or that the real one lacks, and can choose the wrong order."], "caution": "The crystal's structure or ground state is in some doubt; see the notes after the results.", "values": {"mean_charges_e": {"Ga": 1.92, "Rh": 1.36, "O": -1.0}, "charges_of_unlike_sites_e": {"Rh1": 1.35, "Rh2": 1.57, "Rh3": 1.16, "O1": -0.91, "O2": -1.0, "O3": -1.09}, "mean_basin_volumes_Å3": {"Ga": 8.3, "Rh": 12.8, "O": 10.2}}, "structure": {"cell": {"a": 5.976, "b": 3.067, "c": 6.208, "beta": 108.6}, "sites": [["Ga", "1a", 0, 0, 0], ["Rh", "1e", 0.5, 0.5, 0], ["Rh", "1f", 0, 0.5, 0.5], ["Rh", "1g", 0.5, 0, 0.5], ["O", "2m", 0.1915, 0, 0.4945], ["O", "2m", 0.3842, 0, 0.1582], ["O", "2n", 0.1178, 0.5, 0.8491]], "relaxed_in": "r²SCAN", "starting_structure": "a calculated one from the Alexandria database"}, "ground_state": {"method": "r²SCAN", "program": "our DFT code", "energy_above_hull_meV_per_atom": 87, "magnetic_order": "antiferromagnetic", "kind_of_order_is_decided_in_this_method": false}, "notes_on_the_results": {"notes": ["The remaining notes are on the crystal's structure and ground state.", "The crystal's relaxation began in space group Cmmm with 10 atoms in the primitive cell, and didn't keep that symmetry.", "The magnetic order is undecided, since the lowest states are too close to rank with confidence."]}, "run_times": {"this_property": ["Our DFT code, r²SCAN single point with Bader charges (20 atoms, 512 k-points, spin-polarised): 2.2 min on 16 vCPUs (AMD EPYC)."]}}